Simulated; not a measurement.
{"formula": "C20H14CdN16S2", "space_group": "P-1", "property": "band gap under pressure", "method": {"name": "r²SCAN+rVV10, from cells of slightly less and more volume with the shape and atoms relaxed, at 0 K", "program": "dft", "known_error": "In our tests of r²SCAN on nine mostly stiff crystals without moments, the gap's dE/d ln V was on average 1.0 eV from the measured one and its dE/dP 7 meV per GPa, though a soft crystal's error per GPa can be many times that."}, "notes": ["Its molecules, chains or layers are only weakly bound to one another, so the modulus, and any slope per GPa, is rough.", "The remaining notes are on the crystal's structure and ground state.", "The gap in r²SCAN+rVV10 is typically 20 to 30% too narrow, by our tests."], "caution": "Some of these results are doubtful; see the notes after them.", "values": {"gap_slope_with_pressure_meV_per_GPa": 61.9, "gap_slope_with_log_volume_eV": -1.05, "least_direct_gap_slope_with_log_volume_eV": -0.98, "hydrostatic_bulk_modulus_GPa": 17.0}, "structure": {"cell": {"a": 7.486, "b": 8.947, "c": 9.876, "alpha": 70.99, "beta": 89.02, "gamma": 66.62}, "sites": [["Cd", "1a", 0, 0, 0], ["C", "2i", 0.0534, 0.6865, 0.8547], ["C", "2i", 0.1886, 0.5929, 0.4319], ["C", "2i", 0.2499, 0.924, 0.5627], ["C", "2i", 0.2804, 1.0099, 0.4255], ["C", "2i", 0.3179, 0.6143, 0.2319], ["C", "2i", 0.3438, 0.0888, 0.8211], ["C", "2i", 0.3735, 0.7511, 0.6357], ["C", "2i", 0.4208, 0.1637, 0.1454], ["C", "2i", 0.4363, 0.9151, 0.3668], ["C", "2i", 0.4768, 0.3285, 0.4354], ["N", "2i", 0.0412, 0.8066, 0.8849], ["N", "2i", 0.0834, 0.7475, 0.3402], ["N", "2i", 0.1654, 0.7603, 0.2134], ["N", "2i", 0.3155, 0.9762, 0.9318], ["N", "2i", 0.3395, 0.5033, 0.3694], ["N", "2i", 0.4456, 0.2508, 0.5669], ["N", "2i", 0.4653, 0.8145, 0.9534], ["N", "2i", 0.5089, 0.0076, 0.7671], ["H", "2i", 0.1319, 0.9934, 0.6141], ["H", "2i", 0.1655, 0.5414, 0.5426], ["H", "2i", 0.1881, 0.1458, 0.369], ["H", "2i", 0.2538, 0.2257, 0.7764], ["H", "2i", 0.2898, 0.2656, 0.1577], ["H", "2i", 0.3529, 0.6835, 0.7431], ["H", "2i", 0.4126, 0.5891, 0.1508], ["S", "2i", 0.0597, 0.5281, 0.8058]], "relaxed_in": "r²SCAN+rVV10", "starting_structure": "a measured one from the Crystallography Open Database"}, "ground_state": {"method": "r²SCAN+rVV10", "program": "dft", "energy_above_hull_meV_per_atom": 261, "band_gap_eV": 2.84, "magnetic_order": "none"}, "notes_on_the_results": {"notes": ["With 2% less and more volume (steps of 0.02 in ln V), and the shape and atoms relaxed, the pressure changes by +0.37 and −0.30 GPa, which is a bulk modulus of 17.0 GPa. Each 1% of volume changes a by 0.55%, b by 0.35% and c by 0.25%, and the angles too.", "The r²SCAN+rVV10 gap changes by +21 meV when squeezed and by −21 meV when stretched, so dE/d ln V is −1.05 eV and dE/dP is 61.9 meV per GPa.", "The least direct gap changes by +19 meV when squeezed and by −20 meV when stretched, so its dE/d ln V is −0.98 eV and its dE/dP is 57.6 meV per GPa.", "A slope of under 1 eV in the volume is within the method's error, so even its sign is unsure.", "The remaining notes are on the crystal's structure and ground state.", "Its volume ends 5% smaller than in the measured structure from which it began. The calculation leaves out thermal and zero-point expansion."]}, "run_times": {"this_property": ["r²SCAN+rVV10 relaxation in a fixed cell, 11 runs (53 atoms, 72 k-points): from 33 s (1 step) to 1.8 min (10 steps) on 16 vCPUs (AMD EPYC), summing to 14 min.", "r²SCAN+rVV10 single point with band energies, 3 runs (53 atoms, 18 k-points, bands at 56 k-points): 16 to 22 s each on 16 vCPUs (AMD EPYC), summing to 59 s.", "Together these used 4.0 vCPU-hours."]}}